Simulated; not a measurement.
{"formula": "Y3Si6N11", "space_group": "P4bm", "property": "electronic permittivity and Born charges", "method": {"name": "HSE06 perturbation theory, with the ions held, on the structure from r²SCAN", "program": "dft", "known_error": "In our tests of HSE06 on 19 crystals without moments, the electronic permittivity was typically 2% from the measured one, and at worst 35% too low."}, "notes": ["Those differ slightly, which adds to the error of any difference between the runs, and can by itself fail a check.", "The indices and the reflectance, at normal incidence, hold well below the gap and above the vibrations, and the polarisability is by Clausius and Mossotti's relation. A single permittivity is a mean over directions, and the single index and the reflectance follow from the mean electronic permittivity. The principal indices are listed lowest first, and the birefringence is their spread.", "Tensors have x along a and y in the plane of a and b, and a Born tensor is that of the atom at its site's listed position, with a row for each direction of the field. An element's sites are numbered in the structure's order.", "The structure's stability wasn't tested in HSE06.", "The remaining notes are on the crystal's structure and ground state.", "The gap in r²SCAN is typically 20 to 30% too narrow, by our tests."], "structure": {"cell": {"a": 9.9, "c": 4.85}, "sites": [["Y", "2a", 0, 0, 0], ["Y", "4c", 0.1826, 0.6826, 0.0128], ["Si", "4c", 0.3809, 0.8809, 0.07], ["Si", "8d", 0.0798, 0.2083, 0.5579], ["N", "2b", 0.5, 0, 0.1012], ["N", "4c", 0.3476, 0.8476, 0.7218], ["N", "8d", 0.0791, 0.2235, 0.2036], ["N", "8d", 0.0793, 0.8189, 0.6799]], "relaxed_in": "r²SCAN", "starting_structure": "a calculated one from the Materials Project"}, "values": {"electronic_permittivity": 4.62, "refractive_index": 2.15, "principal_refractive_indices": [2.122, 2.164, 2.164], "birefringence": 0.042, "reflectance_below_the_gap": 0.133, "electronic_polarisability_Å3_per_formula_unit": 31.0, "electronic_permittivity_tensor": [[4.68, 0, 0], [0, 4.68, 0], [0, 0, 4.5]], "born_charges_e": [{"site": "Y1", "mean": 3.53, "tensor": [[3.7, -0.07, 0], [0.07, 3.7, 0], [0, 0, 3.21]]}, {"site": "Y2", "mean": 3.67, "tensor": [[3.94, -0.26, -0.11], [-0.26, 3.94, -0.11], [-0.14, -0.14, 3.14]]}, {"site": "Si1", "mean": 3.21, "tensor": [[3.38, 0.42, 0.09], [0.42, 3.38, 0.09], [-0.02, -0.02, 2.86]]}, {"site": "Si2", "mean": 3.19, "tensor": [[3.18, 0.38, 0.01], [0.23, 2.73, -0.38], [0.04, -0.18, 3.65]]}, {"site": "N1", "mean": -2.88, "tensor": [[-3.64, -0.86, 0], [-0.86, -3.64, 0], [0, 0, -1.37]]}, {"site": "N2", "mean": -2.62, "tensor": [[-2.39, 0.48, -0.27], [0.48, -2.39, -0.27], [-0.17, -0.17, -3.09]]}, {"site": "N3", "mean": -2.71, "tensor": [[-2.38, -0.27, 0.13], [-0.23, -2.72, 0.33], [0.07, 0.27, -3.04]]}, {"site": "N4", "mean": -2.77, "tensor": [[-3.33, -0.09, -0.2], [-0.05, -2.45, 0.17], [-0.19, 0.12, -2.52]]}]}, "ground_state": {"method": "r²SCAN", "program": "dft", "energy_above_hull_meV_per_atom": 0, "magnetic_order": "none"}, "run_times": {"this_property": ["HSE06 single point (40 atoms, 6 k-points): 21 s on 16 vCPUs (AMD EPYC).", "HSE06 DFPT permittivity and Born charges with their ground state (40 atoms, 6 k-points): 6.8 min on 16 vCPUs (AMD EPYC).", "HSE06 DFPT permittivity and Born charges with their ground state (40 atoms, 45 k-points): 11 min on 32 vCPUs (AMD EPYC).", "r²SCAN DFPT permittivity and Born charges with their ground state (40 atoms, 6 k-points): 69 s on 16 vCPUs (AMD EPYC).", "r²SCAN DFPT permittivity and Born charges with their ground state (40 atoms, 24 k-points, further k-points of its own for the field's response): 31 s on 16 vCPUs (AMD EPYC).", "Together these used 8.0 vCPU-hours."]}}